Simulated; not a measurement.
{"material": "amorphous SiO₂/largely crystalline HfO₂ with an oxide layer of 75% Ti and 25% Pm", "family": "dipole layers between amorphous silica and largely crystalline hafnia", "design": {"dopant": "Ti", "codopant": "Pm", "share": 25}, "added_cations_1e14_per_cm2": {"Pm": 1.81, "Ti": 5.44}, "method": "Learned potentials made this structure. NEP89 quenched the two films, and PET-MAD relaxed them, and then, with every mass set to 25 u, melted the middle of the stack at 5000 K, held it at 3200 K for 4.5 ps, cooled it to 1400 K in 9 ps and then to 100 K, and relaxed it. r²SCAN in our DFT code at 500 eV (PAW, Γ point, dipole correction) then relaxed it for up to 12 steps, towards 0.12 eV/Å. Atoms tagged 0 stayed where the potentials put them, and those tagged 2 moved as one body. The undoped stacks' and crystalline oxides' values were calculated beforehand in our DFT code, with the same PAW files. A threshold shift is the vacuum step of a blank, which is the same stack with a layer of HfO₂, less this stack's. The learned potential is poor for open 4f shells, so it melted La in place of Pm, and only the DFT relaxation tells the two apart. There Pm is trivalent, with its 4f electrons held in the core, so their levels are left out of the gap.", "check_against_measurements": "This method missed its check: for six elements, differences between mean shifts were 0.32 V off, where 0.25 was allowed and predicting no change gives 0.44. That supports a large change's direction, and not its size. The other quantities are unchecked. No measured shift was compared for Pm. Measured with Ti alone, in other stacks: about +0.25 V for 1 nm of its oxide (Maeng et al., Applied Physics Letters 96, 082905, 2010).", "limits": "There is no silicon channel, gate metal or fixed charge, and the layer was put at the interface by hand. The potentials have no explicit long-range electrostatics. PET-MAD's energies favour large dipoles more than r²SCAN's do, so it probably exaggerates differences between layers. The slab's free faces can set its gap. The melt's height is fixed by an assumed volume for each oxide, which the added thickness mostly repeats.", "note": "This is one small glass. Its step scatters from glass to glass by 0.6 to 1.2 V, depending on the layer, so only the mean of many is a prediction. A state's shares are as our DFT code divides it among the atoms, and another division would give other shares.", "caution": "Some of these results are doubtful; see the notes after them.", "zero_of_the_shifts": "The blank only adds HfO₂ to HfO₂, which should shift nothing, yet its vacuum step lies 0.26 ± 0.05 V from that of the stack with no layer, for an unknown cause. So the zero of these shifts is unsure by about that much, and those from the blank were mostly more negative than the measured ones. This layer's mean shift is negative from the blank and positive from the stack with no layer, so the calculation doesn't show which way it moves a threshold.", "threshold_shift_of_all_cells_V": {"mean": -0.133, "standard_error": 0.073, "cells": 127, "mean_from_the_stack_with_no_layer": 0.135}, "r2SCAN": {"vacuum_step_hafnia_less_silica_eV": -1.836, "slab_gap_eV": 3.318, "highest_filled_state_shares": {"Si": 0.03, "O": 0.96, "Hf": 0.0, "Ti": 0.01, "Pm": 0.0}, "lowest_empty_state_shares": {"Si": 0.0, "O": 0.23, "Hf": 0.03, "Ti": 0.73, "Pm": 0.0}, "threshold_shift_V": 0.57, "largest_force_left_eV_per_angstrom": 0.074, "dopants": {"Pm": {"effective_coordination_number": 6.47, "oxygen_bond_angstrom": 2.383, "share_of_its_oxygens_on_Si": 0.07, "share_of_its_oxygens_on_Hf": 0.86}, "Ti": {"effective_coordination_number": 4.36, "oxygen_bond_angstrom": 1.871, "share_of_its_oxygens_on_Si": 0.43, "share_of_its_oxygens_on_Hf": 0.43}}, "Si_O_Si_bridges": 42, "oxygens_on_one_Si": 12, "O_O_bonds": 0}, "structure_from_the_learned_potentials": {"cell_angstrom": [10.5, 10.5, 29.0], "elements": "Si O Si O O O O O O Si O O Si O O O Si O O O Si O O O Si O O O O O Si O Si Si Si Si Si Si O O O O O Si Si O O O Si O O Si O Si Si O O Si O Si O O O O Si O O O O O Si O O O O Hf O O O O Hf O O Hf O Hf Hf O O O O O Hf O Hf O Hf O Hf Hf Hf O Hf O Hf O Hf O Hf O O Hf O O Hf O Hf O O O O O O Hf Hf Hf Hf O O O O Hf O O O O O O O O O Hf O O O Ti O Ti O Ti O Pm O O O O O O O O O Ti Pm Ti O O Ti", "tags": "11010110011110111000000011111010111100011100100100101001100110111001000112222112122212121111211211121212221122211211221112111221122222221111221211111111111111111111111", "positions_angstrom": [[8.618, 3.187, 11.73], [10.221, 3.146, 11.659], [9.562, 9.841, 6.549], [0.072, 9.224, 11.9], [8.583, 8.67, 5.941], [10.488, 5.254, 14.064], [1.428, 1.046, 11.85], [3.155, 3.699, 8.104], [9.185, 4.072, 5.844], [2.802, 6.629, 11.039], [3.286, 10.249, 10.313], [9.856, 0.903, 10.443], [7.477, 8.2, 9.809], [2.905, 9.26, 7.837], [2.336, 7.786, 10.038], [5.528, 3.117, 10.037], [2.409, 9.252, 9.385], [1.441, 1.63, 7.54], [7.373, 2.01, 6.024], [2.531, 6.176, 7.554], [7.741, 3.559, 6.475], [5.068, 5.57, 7.834], [2.299, 7.861, 5.613], [6.284, 1.317, 8.295], [0.499, 1.966, 10.916], [1.381, 2.742, 9.812], [8.926, 8.917, 9.944], [5.456, 8.804, 13.428], [1.569, 1.66, 14.992], [8.574, 0.166, 7.566], [9.42, 8.712, 12.906], [7.752, 3.458, 8.131], [2.941, 0.556, 11.685], [6.854, 2.6, 9.212], [5.261, 2.399, 11.498], [3.884, 8.554, 13.292], [7.122, 0.737, 7.039], [2.515, 6.272, 5.936], [0.587, 4.054, 7.56], [6.065, 0.99, 11.454], [2.458, 5.596, 14.526], [3.495, 5.565, 10.007], [2.121, 0.061, 5.636], [1.067, 1.28, 5.971], [7.852, 6.245, 12.04], [4.037, 5.784, 5.46], [10.129, 0.573, 5.636], [0.896, 9.751, 9.443], [3.575, 5.255, 8.388], [0.416, 9.106, 7.061], [7.932, 2.546, 10.424], [7.108, 8.424, 6.64], [6.778, 6.261, 13.276], [5.492, 5.781, 6.273], [1.964, 9.177, 6.511], [6.394, 9.051, 10.654], [3.733, 1.947, 11.696], [1.657, 3.068, 8.276], [7.347, 8.009, 8.199], [1.424, 5.131, 13.291], [7.437, 6.749, 10.554], [6.373, 9.893, 6.48], [3.675, 7.359, 12.216], [1.6, 5.928, 11.896], [10.152, 9.815, 10.434], [0.985, 2.749, 5.262], [1.237, 5.369, 5.388], [8.139, 9.69, 12.762], [6.233, 7.219, 6.007], [6.572, 4.59, 5.947], [0.334, 4.105, 5.959], [9.066, 7.188, 12.548], [6.03, 1.288, 17.869], [2.409, 8.202, 21.918], [0.646, 3.269, 23.733], [4.158, 7.089, 22.204], [5.903, 5.682, 21.719], [0.43, 9.654, 19.666], [4.111, 1.18, 19.814], [7.662, 0.462, 23.67], [6.076, 0.278, 19.601], [4.154, 3.273, 23.731], [0.652, 0.46, 23.676], [4.152, 1.838, 22.206], [4.185, 6.338, 20.057], [0.658, 7.086, 22.211], [7.197, 8.052, 18.362], [7.65, 3.272, 23.729], [2.726, 3.771, 18.7], [9.269, 7.434, 18.171], [7.824, 4.418, 19.677], [2.098, 1.484, 17.863], [9.4, 4.422, 23.306], [9.589, 1.878, 18.065], [4.082, 2.364, 17.771], [2.396, 0.425, 21.721], [9.401, 0.57, 19.595], [5.112, 6.405, 15.629], [6.17, 0.167, 16.005], [2.4, 4.421, 23.306], [2.195, 0.296, 19.536], [5.902, 2.953, 21.911], [0.828, 8.122, 18.321], [4.15, 5.713, 23.672], [0.648, 1.835, 22.204], [4.164, 8.521, 23.733], [9.314, 5.704, 19.486], [2.457, 9.321, 18.169], [5.903, 4.423, 23.3], [7.657, 8.522, 23.731], [5.908, 8.205, 21.909], [5.99, 5.367, 19.584], [0.748, 6.917, 19.996], [9.401, 5.682, 21.725], [2.389, 5.518, 19.59], [2.426, 6.604, 17.853], [9.411, 9.674, 23.302], [9.411, 8.203, 21.918], [0.727, 1.7, 20.069], [9.521, 4.717, 17.564], [7.509, 9.012, 16.45], [0.662, 8.518, 23.738], [5.377, 3.737, 18.603], [3.231, 6.63, 15.941], [0.706, 3.116, 18.211], [7.653, 1.838, 22.2], [5.911, 9.671, 23.301], [7.576, 6.953, 20.118], [9.903, 8.852, 14.447], [5.905, 0.429, 21.719], [7.649, 5.714, 23.678], [7.658, 7.088, 22.205], [4.154, 0.462, 23.674], [2.399, 2.95, 21.921], [9.406, 0.428, 21.714], [2.394, 5.677, 21.723], [10.413, 9.471, 16.978], [7.942, 9.744, 19.302], [5.543, 9.09, 18.724], [0.519, 7.06, 16.27], [0.652, 5.71, 23.683], [2.409, 9.671, 23.306], [7.65, 1.615, 20.109], [9.4, 2.956, 21.913], [6.937, 4.133, 15.247], [9.314, 8.347, 16.083], [8.262, 4.728, 11.857], [6.431, 9.947, 12.291], [5.709, 3.241, 12.805], [6.771, 5.9, 15.046], [1.014, 4.015, 16.319], [2.092, 10.28, 15.887], [1.944, 3.614, 13.239], [8.255, 2.377, 13.094], [8.519, 6.498, 15.62], [3.784, 3.289, 16.034], [3.193, 9.996, 12.91], [6.493, 6.236, 17.878], [3.197, 8.278, 14.786], [6.018, 0.734, 14.067], [0.478, 4.464, 19.669], [6.814, 2.469, 14.122], [7.586, 3.172, 17.614], [2.229, 3.258, 15.047], [4.242, 0.547, 16.364], [7.434, 1.675, 15.806], [10.194, 5.499, 15.885]]}, "structure_after_r2SCAN": {"cell_angstrom": [10.5, 10.5, 29.0], "elements": "Si O Si O O O O O O Si O O Si O O O Si O O O Si O O O Si O O O O O Si O Si Si Si Si Si Si O O O O O Si Si O O O Si O O Si O Si Si O O Si O Si O O O O Si O O O O O Si O O O O Hf O O O O Hf O O Hf O Hf Hf O O O O O Hf O Hf O Hf O Hf Hf Hf O Hf O Hf O Hf O Hf O O Hf O O Hf O Hf O O O O O O Hf Hf Hf Hf O O O O Hf O O O O O O O O O Hf O O O Ti O Ti O Ti O Pm O O O O O O O O O Ti Pm Ti O O Ti", "tags": "11010110011110111000000011111010111100011100100100101001100110111001000112222112122212121111211211121212221122211211221112111221122222221111221211111111111111111111111", "positions_angstrom": [[8.662, 3.223, 11.675], [10.266, 3.206, 11.593], [9.562, 9.841, 6.549], [0.156, 9.201, 11.779], [8.583, 8.67, 5.941], [10.594, 5.074, 13.892], [1.463, 1.042, 11.828], [3.155, 3.699, 8.104], [9.185, 4.072, 5.844], [2.817, 6.665, 10.973], [3.309, 10.245, 10.308], [9.863, 0.932, 10.461], [7.494, 8.212, 9.803], [2.905, 9.26, 7.837], [2.296, 7.814, 10.0], [5.537, 3.144, 10.019], [2.405, 9.285, 9.37], [1.441, 1.63, 7.54], [7.373, 2.01, 6.024], [2.531, 6.176, 7.554], [7.741, 3.559, 6.475], [5.068, 5.57, 7.834], [2.299, 7.861, 5.613], [6.284, 1.317, 8.295], [0.533, 1.98, 10.915], [1.428, 2.732, 9.811], [8.938, 8.948, 9.899], [5.532, 8.819, 13.381], [1.78, 1.548, 14.79], [8.574, 0.166, 7.566], [9.536, 8.692, 12.809], [7.752, 3.458, 8.131], [2.974, 0.548, 11.68], [6.857, 2.6, 9.202], [5.32, 2.393, 11.469], [3.964, 8.543, 13.215], [7.122, 0.737, 7.039], [2.515, 6.272, 5.936], [0.587, 4.054, 7.56], [6.16, 1.013, 11.338], [2.612, 5.486, 14.251], [3.538, 5.596, 9.985], [2.121, 0.061, 5.636], [1.067, 1.28, 5.971], [7.901, 6.261, 12.096], [4.037, 5.784, 5.46], [10.129, 0.573, 5.636], [0.914, 9.848, 9.377], [3.575, 5.255, 8.388], [0.416, 9.106, 7.061], [7.959, 2.577, 10.391], [7.108, 8.424, 6.64], [6.926, 6.252, 13.411], [5.492, 5.781, 6.273], [1.964, 9.177, 6.511], [6.4, 9.09, 10.6], [3.815, 1.903, 11.73], [1.657, 3.068, 8.276], [7.347, 8.009, 8.199], [1.516, 5.017, 13.092], [7.446, 6.806, 10.63], [6.373, 9.893, 6.48], [3.728, 7.377, 12.124], [1.606, 5.929, 11.772], [10.17, 9.85, 10.366], [0.985, 2.749, 5.262], [1.237, 5.369, 5.388], [8.225, 9.639, 12.715], [6.233, 7.219, 6.007], [6.572, 4.59, 5.947], [0.334, 4.105, 5.959], [9.183, 7.155, 12.522], [6.288, 1.101, 17.604], [2.698, 7.97, 21.619], [0.935, 3.036, 23.434], [4.446, 6.856, 21.906], [6.192, 5.449, 21.42], [0.747, 9.455, 19.456], [4.399, 0.995, 19.557], [7.951, 0.229, 23.371], [6.357, 0.09, 19.316], [4.442, 3.04, 23.433], [0.941, 0.227, 23.377], [4.44, 1.605, 21.908], [4.475, 6.116, 19.754], [0.946, 6.853, 21.913], [7.486, 7.892, 18.096], [7.938, 3.039, 23.43], [3.013, 3.557, 18.419], [9.572, 7.263, 17.941], [8.077, 4.228, 19.408], [2.361, 1.288, 17.578], [9.689, 4.189, 23.007], [9.866, 1.677, 17.775], [4.356, 2.193, 17.452], [2.685, 0.193, 21.422], [9.709, 0.353, 19.298], [5.166, 6.278, 15.56], [6.386, -0.003, 15.744], [2.688, 4.188, 23.008], [2.498, 0.109, 19.252], [6.19, 2.72, 21.612], [1.113, 7.939, 18.112], [4.439, 5.48, 23.374], [0.936, 1.602, 21.905], [4.453, 8.288, 23.434], [9.586, 5.489, 19.193], [2.741, 9.14, 17.889], [6.192, 4.19, 23.002], [7.946, 8.289, 23.432], [6.197, 7.973, 21.611], [6.268, 5.188, 19.24], [1.01, 6.692, 19.754], [9.69, 5.449, 21.427], [2.657, 5.286, 19.325], [2.63, 6.418, 17.67], [9.7, 9.441, 23.003], [9.7, 7.97, 21.619], [1.011, 1.5, 19.777], [9.731, 4.486, 17.302], [7.78, 8.87, 16.21], [0.951, 8.286, 23.44], [5.688, 3.569, 18.252], [3.281, 6.503, 15.73], [0.981, 2.916, 17.902], [7.942, 1.605, 21.901], [6.199, 9.438, 23.003], [7.82, 6.747, 19.806], [10.153, 8.84, 14.298], [6.194, 0.196, 21.42], [7.938, 5.481, 23.38], [7.946, 6.856, 21.907], [4.443, 0.229, 23.376], [2.688, 2.717, 21.622], [9.695, 0.196, 21.416], [2.683, 5.444, 21.424], [10.716, 9.333, 16.803], [8.228, 9.543, 19.047], [5.822, 8.902, 18.442], [0.817, 6.908, 16.022], [0.94, 5.478, 23.384], [2.698, 9.438, 23.008], [7.949, 1.423, 19.791], [9.689, 2.723, 21.614], [7.122, 4.034, 15.284], [9.586, 8.223, 15.888], [8.266, 4.744, 11.834], [6.513, 9.983, 12.222], [5.797, 3.232, 12.766], [6.908, 5.811, 15.193], [1.319, 3.914, 16.093], [2.31, 10.175, 15.714], [2.057, 3.515, 12.979], [8.364, 2.375, 13.031], [8.783, 6.417, 15.494], [4.056, 3.104, 15.724], [3.227, 9.98, 12.902], [6.847, 6.053, 17.492], [3.28, 8.214, 14.688], [6.127, 0.728, 13.89], [0.748, 4.254, 19.364], [6.929, 2.465, 14.055], [7.879, 2.908, 17.441], [2.467, 3.123, 14.765], [4.464, 0.374, 16.138], [7.652, 1.508, 15.595], [10.39, 5.368, 15.687]]}, "notes_on_the_results": {"known_limit": "Where our DFT code holds a lanthanide's 4f shell in the core, it uses pslibrary's PAW files with an added f projector. That projector was set by agreement with VASP, so a repeat in VASP isn't wholly independent. "}, "run_times": ["melt and quench of 2 cells with the learned potential PET-MAD, 64 runs (167 atoms): 2,032 to 8,424 s each on 4 vCPUs (AMD EPYC, Intel Xeon).", "r²SCAN relaxation in our DFT code, 128 runs (167 atoms): 123 to 1,285 s each on 16 vCPUs (AMD EPYC, Intel Xeon).", "HSE06 single point in our DFT code, 4 runs (167 atoms): 502 to 1,219 s each on 16 vCPUs (AMD EPYC, Intel Xeon)."]}